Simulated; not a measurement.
{"property": "migration barrier of a dopant or an impurity", "host": "BN", "host_structure": "zinc-blende", "guest": "Fe", "defect": "interstitial Fe", "charge": 2, "unpaired_electrons": 0, "choice_of_charge": "A rough first look in r²SCAN tried the charges +3, +2, +1 and 0, and set aside +3, for which it had no lowest form that held its carriers. This one was taken as the lowest of the rest over part of the gap. It needn't be the stable one at a given Fermi level.", "definition": "The highest point of the lowest path that was found on which the guest can travel without end in at least one direction, counted from the defect's lowest form (a form is a relaxed local minimum), at a fixed charge and spin. As for diffusion in equilibrium, the path needn't pass through that form, though a guest that starts there has to get out of it first. The guest may take a host atom's site while that atom stays beside it (within 3.3 Å for the lowest form, unless the path has a lower one, and about 4.7 Å on the way, or 0.3 Å more in the larger cell). It leaves out the energy to form the defect, and any trapping at others.", "method": "Plane-wave PAW DFT in our DFT code, on the host's r²SCAN lattice, with the supercell fixed and all atoms free. Forms were relaxed from many starts and joined by climbing-image elastic bands, in r²SCAN at 420 eV, in 128 sites with one mean-value k-point. The search then went on from its low forms and hops in 432 sites with the Γ point. In all it took 92 relaxations and 81 bands in r²SCAN. r²SCAN's barrier is from single points on the deciding structures, at 520 eV with one mean-value k-point. HSE06's adds to each of those the change from r²SCAN to HSE06 in the 128-site cell, where both relaxed the forms and the bands. HSE06 had no search of its own. The barrier has no spin polarisation. Single points at 420 eV, with the searches' k-points, then tested the lowest form and the highest saddle against r²SCAN's triplet and, if that lay under 2.5 eV above, against a start with opposite spins. Warnings about magnetism can come from those. A charged cell has a uniform background, and no correction, which would nearly cancel in a barrier. There is no zero-point, thermal, spin–orbit or added dispersion term.", "known_errors": "Against measured barriers of interstitials, r²SCAN missed 13 in covalent semiconductors, mostly silicon, by 0.11 eV on average (at worst 0.75 too low); 5 of H, Li and He in TiO₂, SnO₂ and In₂O₃ by 0.42 eV on average (at worst 1.15 too low); and 10 loosely measured ones, most in nitrides, by 0.43 eV on average (at worst 1.15 too low). HSE06 did about as well. None was of a halogen or in HfO₂, ZrO₂ or Al₂O₃, and a measured barrier can include trapping or be along a harder direction. The search can miss a lower form or path. A second one, with other random starts and twice the effort, moved 3 of 97 barriers by over 0.1 eV. VASP, on the same structures, came within 0.02 eV of 18 r²SCAN barriers of closed-shell defects in hosts with a gap, on average, and 0.11 at worst.", "doubts": ["Some of these results are doubtful; see the notes after them."], "migration_barrier_eV": {"r2SCAN": 3.58, "HSE06": 3.7}, "r2SCAN_barrier_is_for_travel": "in all three dimensions", "directions": {"about": "These are r²SCAN's as relaxed, and those by extent count from form A. Directions and planes are in the conventional cell, and stand for their equivalents, which together may span more dimensions than one path does. All but the lowest had a lighter search, and so are upper bounds.", "r2SCAN_barriers_by_extent_of_travel_eV": {"in all three dimensions": 3.58}}, "path": {"about": "Structures and energies here are r²SCAN's as relaxed, before the final single points, and energies count from form A. A letter stands for all of a form's copies by symmetry, and a hop may be taken either way. Up to five of the lowest forms are listed, with those on the path. Other atoms than those named may lie well off their sites.", "forms": {"A": {"r2SCAN_energy_eV": 0.0, "is": "Fe between the sites. Nearest to the guest are 4 B at 1.82 to 1.83 Å and 6 N at 1.89 to 1.92 Å."}, "B": {"r2SCAN_energy_eV": 2.76, "is": "Fe between the sites. Nearest to the guest are 1 N at 1.58 Å, 2 B at 1.79 Å and 3 N at 1.87 to 2.04 Å."}, "C": {"r2SCAN_energy_eV": 2.93, "is": "Fe on a site of B, with a displaced B atom 2.0 Å from it. Nearest to the guest are 4 N at 1.78 to 1.85 Å and 1 B at 1.97 Å."}, "D": {"r2SCAN_energy_eV": 3.12, "is": "Fe between the sites. Nearest to the guest are 1 N at 1.49 Å, 3 B at 1.85 to 1.86 Å and 3 N at 1.92 Å."}, "E": {"r2SCAN_energy_eV": 3.65, "is": "Fe on a site of B, with a displaced B atom 1.8 Å from it. Nearest to the guest are 4 N at 1.73 to 1.91 Å and 1 B at 1.82 Å."}}, "hops": [{"hop": 1, "between": ["A", "B"], "largest_moves": "Fe by 1.1 Å", "r2SCAN_energies_along_it_eV": [0.0, 0.03, 0.01, 0.32, 3.58, 2.76], "is_the_highest": true, "its_moments_or_occupations_change_on_the_way": true}, {"hop": 2, "between": ["B", "D"], "largest_moves": "N by 0.4 Å and Fe by 0.4 Å", "r2SCAN_energies_along_it_eV": [2.76, 2.96, 3.19, 3.49, 3.12]}], "a_sequence_of_hops_that_repeats": [1, 2, 2, 1], "at_the_highest_saddle": "Nearest to the guest are 1 B at 1.66 Å, 2 N at 1.66 to 1.70 Å, 2 B at 1.96 to 1.99 Å and 1 N at 2.02 Å."}, "r2SCAN_as_relaxed_by_sites_in_the_supercell_eV": {"128": 3.61, "432": 3.58, "128, for the larger cell's form and saddle": 3.61}, "structures": {"about": "The cells are the host's r²SCAN ones. The atoms are those within 4.5 Å of the guest, in Å from it, as r²SCAN relaxed them. The saddle needn't lie beside the lowest form.", "space_group": "F-43m (216)", "conventional_cell_ang": [[3.61, 0.0, 0.0], [0.0, 3.61, 0.0], [0.0, 0.0, 3.61]], "supercell_ang": [[0.0, 10.829, 10.829], [10.829, 0.0, 10.829], [10.829, 10.829, 0.0]], "lowest_form": ["Fe 0.00 0.00 0.00", "B 1.05 1.05 -1.05", "B 1.17 -0.84 1.13", "B -1.13 1.18 0.83", "B -0.82 -1.13 -1.18", "N -1.88 0.15 0.03", "N 0.15 -0.04 1.88", "N -0.03 -1.88 -0.15", "N 0.01 1.92 -0.05", "N 0.05 0.01 -1.92", "N 1.92 0.04 -0.01", "B -2.70 -0.86 0.89", "B -0.85 -0.89 2.70", "B -0.89 -2.70 0.85", "N -1.75 -1.76 1.75", "B -2.71 0.97 -0.98", "B 0.98 0.97 2.71", "B 0.98 -2.72 -0.98", "B 0.96 2.78 0.89", "B -0.89 0.95 -2.79", "B 2.79 -0.89 -0.96", "B -0.90 2.80 -0.99", "B 2.80 0.98 0.90", "B 0.99 -0.90 -2.80", "N -1.77 1.85 -1.86", "N 1.85 1.86 1.77", "N 1.86 -1.77 -1.85", "N -1.81 1.91 1.82", "N -1.82 -1.81 -1.91", "N 1.92 -1.83 1.81", "N 1.88 1.88 -1.88", "B -2.70 0.94 2.70", "B -2.70 -2.70 -0.94", "B 0.94 -2.70 2.70", "B -0.85 2.79 2.70", "B -2.70 -0.86 -2.79", "B 2.79 -2.70 0.86", "N -3.57 -1.76 -0.04", "N -1.76 0.04 3.57", "N 0.04 -3.57 1.76", "B -2.72 2.81 0.85", "B 2.81 -0.86 2.72", "B -0.85 -2.72 -2.81", "N -3.59 0.05 1.78", "N -1.78 -3.59 -0.05", "N 0.05 -1.78 3.59", "N 0.05 1.86 3.58", "N -3.58 0.04 -1.86", "N 1.86 -3.58 -0.05", "B 0.94 2.78 -2.78", "B 2.78 2.78 -0.94", "B 2.78 0.93 -2.78", "N -3.59 1.87 -0.05", "N 1.87 0.04 3.59", "N 0.05 -3.60 -1.87", "N 0.04 3.66 1.77", "N -1.77 0.04 -3.66", "N 3.67 -1.77 -0.04", "N -1.78 3.67 -0.05", "N 3.67 0.05 1.78", "N 0.05 -1.78 -3.67", "N 1.85 3.65 -0.04", "N 0.04 1.85 -3.66", "N 3.66 0.04 -1.85", "N 0.04 3.66 -1.86", "N 3.66 1.86 -0.04", "N 1.86 0.03 -3.66"], "highest_saddle": ["Fe 0.00 0.00 0.00", "B -0.35 -0.42 -1.57", "N -1.47 0.78 0.01", "N 0.86 -1.47 0.04", "B -0.25 1.70 0.94", "B 1.74 -0.37 0.91", "N 0.67 0.62 1.80", "N 0.63 0.58 -1.93", "N -1.12 -1.17 1.69", "B -2.18 -0.27 0.86", "B 1.57 1.52 -0.93", "B -0.21 -2.21 0.86", "N 0.64 2.44 -0.05", "N 2.48 0.58 -0.06", "B -0.25 -0.30 2.68", "N -1.26 -1.32 -2.05", "B -2.17 1.57 -1.01", "B 1.62 -2.21 -1.00", "B -2.09 -2.14 -0.98", "N -2.98 -1.21 -0.09", "N -1.15 -3.02 -0.09", "B -0.31 1.54 -2.83", "N -1.19 2.45 1.78", "B 1.60 -0.36 -2.83", "N -1.18 2.41 -1.88", "N 2.51 -1.25 1.79", "N 2.46 -1.23 -1.89", "B 1.58 1.52 2.68", "B -0.28 3.33 -0.98", "B 3.38 -0.33 -0.98", "N -3.02 0.61 1.77", "B -2.15 -0.30 -2.87", "N 0.66 -3.07 1.77", "N -3.00 0.60 -1.91", "B -0.25 -2.20 -2.87", "N 0.65 -3.04 -1.90", "B -2.09 1.50 2.67", "B 1.56 -2.14 2.67", "N -1.17 0.60 3.54", "B 1.57 3.34 0.85", "B 3.38 1.51 0.85", "N 0.65 -1.22 3.54", "N 2.46 2.41 1.74", "N 2.43 2.38 -1.86", "N -3.03 2.45 -0.07", "N -1.18 0.60 -3.71", "N 0.65 -1.24 -3.71", "N 2.50 -3.08 -0.07", "B -2.07 -2.12 2.63", "B -3.90 -0.31 -0.99", "B -2.10 3.34 0.83", "B -0.25 -3.94 -0.99", "B 3.40 -2.16 0.83", "B -3.91 1.51 0.84", "B -0.26 3.34 2.67", "B 3.39 -0.31 2.67", "N 0.65 2.41 3.55", "B 1.56 -3.96 0.84", "N 2.46 0.59 3.55", "N -1.17 4.21 -0.07", "N 4.26 -1.23 -0.07", "N 0.63 2.40 -3.69", "N 2.45 0.58 -3.69"]}, "notes_on_the_results": {"doubts": ["At the highest saddle the closed shell isn't the lowest electronic state. With opposite spins free to part, and no net moment, a single point is lower in HSE06, at its own highest saddle in the smaller cell, by 0.46 eV. The barrier as calculated is the closed shell's, and so may be too high, though another hop, which wasn't tested, could limit its fall."]}, "warnings_in_any_run_including_those_set_aside": {"cutoff_below_recommended": "The cutoff of 420 eV is below the recommended 500 eV.", "changed_spin": "The magnetic moment of an atom or the cell changed by 0.2 Bohr magnetons between two SCF runs.", "changed_orbitals": "An atom's p, d or f electrons moved to other orbitals or atoms between two SCF runs.", "neb_electronic_states": "The barrier may be based on energies from two different electronic states.", "neb_end_point": "The first end point is at least 2.754 eV higher than another geometry on the same side of the energy maximum, so the barrier from this end point is underestimated.", "lost_moment": "An atom or the cell lost its initial magnetic moment."}, "run_times": ["a first look at one charge, with several r²SCAN relaxations side by side, in our DFT code (129 atoms): 330 s on 16 vCPUs (AMD EPYC).", "a stretch of the search, which is many r²SCAN relaxations and elastic bands, in our DFT code, 4 runs (129 to 433 atoms): 2,001 to 7,203 s each on 16 vCPUs (AMD EPYC).", "r²SCAN single point, in our DFT code, 3 runs (129 atoms): 16 to 24 s each on 16 vCPUs (AMD EPYC).", "r²SCAN single point, at the higher cutoff and on the finer mesh, in our DFT code, 3 runs (433 atoms): 72 to 110 s each on 16 vCPUs (AMD EPYC).", "relaxations in r²SCAN and then in HSE06, in our DFT code (129 atoms): 61 s on 16 vCPUs (AMD EPYC).", "elastic bands in r²SCAN and then in HSE06, with their ends' relaxations, in our DFT code, 2 runs (129 atoms): 437 to 494 s each on 16 vCPUs (AMD EPYC).", "HSE06 single point, in our DFT code (129 atoms): 51 s on 16 vCPUs (AMD EPYC).", "r²SCAN single points that test a closed shell against spin-polarised states, in our DFT code (433 atoms): 368 s on 16 vCPUs (AMD EPYC).", "r²SCAN and HSE06 single points that test a closed shell against spin-polarised states, in our DFT code, 2 runs (129 atoms): 249 to 359 s each on 16 vCPUs (AMD EPYC)."]}